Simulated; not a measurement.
{"formula": "HfZr2Ir2CuAl3", "space_group": "Amm2", "property": "orbital make-up of the electronic states", "method": {"name": "r²SCAN, with Löwdin's projections of the states", "program": "our DFT code", "known_error": "In our tests on 61 crystals, our DFT code and VASP agreed within 0.05 eV on a centre and 1 point on a share nine times in ten, but another choice of orbitals often changes a share by 10 to 60% of itself, and typically moves a centre by 0.1 eV, or by 0.3 for an early metal's d and 0.7 for a metal's p."}, "notes": ["Our DFT code projects the states on free atoms' orbitals, made orthogonal by Löwdin's method, and our own script averages over energy, so counts and shares are approximate.", "A shell's centre is the mean energy of the middle 80% of its filled states, over all its element's atoms, and its marks are the means around their 10% and 90% points. Its count includes its share of the bonds, so a formally empty shell has one too.", "Energies are from the Fermi level, and states are counted down to −12 eV, or −17 for Hf 5d, Zr 4d and Al 3p. A shell may have gaps between its marks, so its centre is a mean and needn't be a level. Weight in a distant band can pull a mark far out, and the centre too.", "Densities of states are of both spins, and are converged to about 5%, except beside narrow peaks and in dips. Those at the Fermi level are averaged over about 0.1 eV, so beside a steep edge they take in its tail.", "The rest of the states lies in shells that aren't named, such as most elements' outer s, or in no orbital, as between the atoms. Most metals' empty p shells aren't projected on, so their neighbours' counts and shares take in part of that weight.", "These states are calculated without spin–orbit coupling, which would split Hf 5d and Ir 5d."], "structure": {"cell": {"a": 3.413, "b": 12.426, "c": 7.193}, "sites": [["Hf", "2a", 0, 0, 0], ["Zr", "4d", 0, 0.2013, 0.3964], ["Ir", "4e", 0.5, 0.1652, 0.0968], ["Cu", "2a", 0, 0, 0.5987], ["Al", "2b", 0.5, 0, 0.3426], ["Al", "4e", 0.5, 0.1273, 0.7261]], "relaxed_in": "r²SCAN", "starting_structure": "a calculated one from the Open Quantum Materials Database"}, "values": {"filled_shells": {"Hf 5d": {"electrons_per_atom": 3.0, "centre_eV": -3.03, "lower_mark_eV": -5.8, "upper_mark_eV": -0.7}, "Zr 4d": {"electrons_per_atom": 3.0, "centre_eV": -2.83, "lower_mark_eV": -5.5, "upper_mark_eV": -0.6}, "Ir 5d": {"electrons_per_atom": 8.0, "centre_eV": -3.31, "lower_mark_eV": -4.7, "upper_mark_eV": -1.5}, "Cu 3d": {"electrons_per_atom": 9.7, "centre_eV": -4.16, "lower_mark_eV": -4.9, "upper_mark_eV": -3.3}, "Al 3p": {"electrons_per_atom": 2.4, "centre_eV": -3.3, "lower_mark_eV": -6.7, "upper_mark_eV": -0.7}}, "states_at_the_fermi_level_per_eV_per_atom": 0.27, "mean_states_per_eV_per_atom_in_ranges_from_the_fermi_level": {"−1.5 to 0 eV": 0.53, "−0.3 to 0 eV": 0.41, "0 to 0.3 eV": 0.22, "0 to 1.5 eV": 0.53}, "shares_at_the_fermi_level_percent": {"Zr 4d": 28, "Ir 5d": 28, "Al 3p": 16, "Hf 5d": 12, "Cu 3d": 2, "the rest": 15}, "states_at_the_fermi_level_per_eV_per_atom_of_its_element": {"Hf 5d": 0.28, "Zr 4d": 0.34, "Ir 5d": 0.33, "Cu 3d": 0.042, "Al 3p": 0.13}}, "ground_state": {"method": "r²SCAN", "program": "our DFT code", "energy_above_hull_meV_per_atom": 39, "magnetic_order": "none"}, "notes_on_the_results": {"notes": ["Within 1.5 eV of the Fermi level the density of states, per eV and atom and averaged over about 0.1 eV, is highest (0.90) at the upper end of that range. Within 1.5 eV of the Fermi level it is lowest (0.22) at +0.15 eV."]}, "run_times": {"this_property": ["Our DFT code, r²SCAN single point with density of states (9 atoms, 360 k-points, 2,299-point k-mesh for the density of states): 43 s on 16 vCPUs (AMD EPYC)."]}}